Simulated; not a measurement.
{"material": "amorphous Sb₄₃Ge₂₄Se₂₆Te₇", "nominal_atomic_percent": {"Ge": 24.0, "Sb": 43.0, "Se": 26.0, "Te": 7.0}, "how_its_cells_were_made": "A learned potential (a NEP) cooled 6 melts of about 100 atoms (starting temperature 1200 K) at 0.7 K/ps, under 0.3 GPa, and another, PET-MAD, annealed them. VASP, in r²SCAN+rVV10 without spin, then relaxed each glass's atoms and volume at 0 K. The melts were cooled under a load, which was chosen to bring six trial glasses near their measured densities. So fast a quench leaves more disorder than a real glass has, and the composition may really crystallise or unmix.", "cell": "Number 3 of 6. One cell's values scatter about the glass's.", "atoms_in_the_cell": {"Ge": 24, "Sb": 42, "Se": 26, "Te": 7}, "structure": {"method": "A learned potential's quench, last relaxed in r²SCAN+rVV10 by our DFT code.", "cubic_cell_side_angstrom": 14.329, "positions_angstrom": {"Ge": [[12.05, 5.89, 3.25], [0.4, 8.03, 4.17], [7.42, 0.99, 3.65], [4.89, 11.54, 3.15], [4.36, 8.27, 13.58], [10.62, 9.92, 13.43], [5.05, 4.62, 2.13], [9.12, 7.44, 1.76], [5.28, 2.82, 8.64], [3.6, 12.4, 12.18], [4.99, 6.35, 7.63], [5.76, 1.28, 5.42], [10.49, 11.62, 10.71], [1.82, 7.89, 8.81], [14.0, 11.45, 12.42], [6.68, 9.11, 13.28], [6.15, 2.01, 10.76], [2.68, 0.43, 10.0], [7.04, 12.91, 3.08], [5.49, 9.07, 2.93], [1.34, 3.57, 3.15], [1.24, 13.29, 12.89], [13.52, 14.02, 9.6], [10.05, 5.2, 6.74]], "Sb": [[13.8, 3.87, 8.94], [8.96, 11.2, 4.22], [0.12, 1.3, 3.93], [9.88, 1.43, 4.62], [6.5, 3.71, 6.42], [1.82, 6.05, 6.85], [2.6, 12.05, 4.43], [5.84, 5.99, 10.97], [12.0, 1.97, 12.59], [13.54, 7.47, 6.55], [2.98, 7.95, 4.95], [11.76, 11.99, 2.99], [0.6, 9.97, 7.62], [6.37, 7.41, 4.92], [9.57, 13.19, 6.21], [12.82, 1.47, 1.5], [13.36, 4.36, 13.43], [0.62, 13.46, 1.16], [7.61, 1.61, 1.1], [0.95, 4.57, 11.32], [3.23, 0.48, 1.5], [3.24, 0.64, 4.51], [1.66, 10.81, 1.66], [7.81, 8.92, 8.5], [8.71, 11.63, 8.71], [9.12, 12.15, 13.03], [0.17, 7.36, 10.86], [6.66, 10.02, 6.09], [3.31, 10.31, 6.6], [10.99, 8.97, 5.38], [0.69, 9.27, 13.64], [11.26, 2.91, 9.95], [11.5, 7.79, 0.57], [9.26, 6.83, 4.44], [12.37, 6.37, 9.15], [12.78, 1.24, 6.26], [7.49, 5.68, 0.61], [13.04, 11.38, 9.89], [9.6, 4.0, 13.85], [11.2, 6.06, 12.59], [6.32, 13.17, 9.18], [0.35, 1.12, 11.54]], "Se": [[8.97, 2.86, 6.9], [7.92, 0.47, 10.42], [2.87, 9.67, 12.26], [10.42, 8.94, 7.87], [6.92, 13.42, 0.71], [13.59, 9.65, 2.85], [4.01, 6.05, 12.91], [3.79, 8.0, 1.55], [3.75, 1.19, 7.91], [3.96, 4.67, 9.44], [10.75, 0.02, 2.22], [4.14, 11.68, 0.86], [7.99, 7.3, 12.55], [0.48, 0.26, 7.65], [2.91, 12.32, 9.78], [1.84, 2.73, 0.96], [6.72, 13.6, 6.56], [7.21, 3.83, 11.8], [6.93, 11.02, 11.94], [10.84, 9.2, 11.17], [4.28, 1.02, 11.87], [5.28, 2.59, 0.67], [7.32, 4.38, 3.12], [11.26, 0.39, 9.17], [7.39, 5.99, 8.21], [12.15, 11.8, 13.93]], "Te": [[7.66, 9.68, 1.38], [3.58, 3.95, 4.45], [10.89, 3.72, 2.09], [12.5, 12.58, 5.64], [4.41, 8.45, 9.29], [12.45, 4.47, 5.58], [0.39, 5.91, 2.33]]}}, "density": {"method": "The volume that VASP's r²SCAN+rVV10 gave after the learned potential's quench.", "known_error": "It was about 4% under the measured density in 32 chalcogenide glasses and films.", "g_per_cm3": 5.53}, "thermal_conductivity": {"method": "Calculated by the harmonic theory of Allen and Feldman, in r²SCAN+rVV10 without spin, by our plane-wave PAW DFT code. That relaxed the cell's atoms again at its volume, to 0.003 eV/Å, and found its force constants by perturbation theory, at 300 eV and Γ. They were interpolated to 4×4×4 wavevectors. The long-ranged forces of the Born charges are left out in this cell, where the filled and empty levels at that k-point, which may be a defect's, lie within 0.5 eV, and the levels there are smeared by 0.05 eV. A mode's diffusivity sums its couplings to the others by the heat flux, and we gave that sum's delta function a Gaussian's standard deviation of 0.35 meV, which is four spacings of the lower half of the modes. The modes have Bose–Einstein statistics, and the structure is frozen at every temperature. Anharmonicity, the long free paths of sound waves, any electrons' heat and a film's interfaces are left out.", "known_error": "It usually reads low, and it failed its check on changes. For about 35 chalcogenide glasses and films at room temperature, it gave a median of about 0.75 of the measured value, and 0.6 to 1.15 for eight in ten. Most bulk selenides read about 0.7, as did Ge₂Sb₂Te₅, the best-measured film, while one laboratory's films and two Te-rich glasses mostly read high. It followed the changes among bulk Ge–Ga–Se glasses, but among like tellurides it did worse than assuming none. Other temperatures are unchecked, and many such glasses soften or crystallise below 600 K.", "at_300_k_w_per_m_k": 0.17, "along_x_y_and_z_at_300_k_w_per_m_k": [0.18, 0.173, 0.156], "by_temperature_w_per_m_k": {"100 K": 0.157, "150 K": 0.164, "200 K": 0.167, "250 K": 0.169, "300 K": 0.17, "400 K": 0.17, "500 K": 0.171, "600 K": 0.171}}, "run_times": ["r²SCAN+rVV10 relaxation, perturbation theory and Allen–Feldman sums in our DFT code (99 atoms): 928 s on 16 vCPUs (AMD EPYC)."]}